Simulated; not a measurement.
{"formula": "K3IrO4", "space_group": "I4/mmm", "property": "Bader charges", "method": {"name": "r²SCAN, with Bader's analysis of the density", "program": "our DFT code", "known_error": "In our tests on over 100 crystals, our DFT code's and VASP's mean charges of an element differed by 0.01 e in the median, and by about 0.3 e at most, in perchlorates, where our DFT code's match a calculation with all the electrons."}, "notes": ["A Bader charge is not an oxidation state: in a salt it's usually smaller, and in an alloy it also counts how the atoms share the space.", "Our own script averages the atoms' charges, and gives any maximum of the density on a bond between two like atoms of a non-metal or metalloid to those atoms.", "The values leave out spin–orbit coupling.", "The remaining notes are on the crystal's structure and ground state.", "The ground state's two gaps alone don't show whether spin–orbit coupling has inverted the bands.", "The magnetic orders were compared without spin–orbit coupling, which is strong on Ir, and can change which is lowest.", "r²SCAN can choose the wrong magnetic order, or give one to a crystal that really has none."], "caution": "The crystal's structure or ground state is in some doubt; see the notes after the results.", "structure": {"cell": {"a": 6.299, "c": 7.078}, "sites": [["K", "2a", 0, 0, 0], ["K", "4d", 0, 0.5, 0.25], ["Ir", "2b", 0, 0, 0.5], ["O", "8h", 0.2924, 0.2924, 0]], "relaxed_in": "r²SCAN", "starting_structure": "a calculated one from the Alexandria database"}, "values": {"mean_charges_e": {"K": 0.85, "Ir": 1.62, "O": -1.04}, "mean_basin_volumes_Å3": {"K": 18.9, "Ir": 19.8, "O": 16.0}}, "ground_state": {"method": "r²SCAN", "program": "our DFT code", "energy_above_hull_meV_per_atom": 0, "magnetic_order": "ferromagnetic", "kind_of_order_is_decided_in_this_method": false}, "notes_on_the_results": {"notes": ["The remaining notes are on the crystal's structure and ground state.", "The magnetic order is undecided, since the lowest states are too close to rank with confidence.", "The gap depends on the order: in r²SCAN and on the same k-points, another state, with opposed spins and no net moment, has a gap that is 0.19 eV wider.", "Without a U, the gap in r²SCAN of a compound with moments on an open d shell can be several times too narrow."]}, "run_times": {"this_property": ["Our DFT code, r²SCAN single point with Bader charges (8 atoms, 360 k-points, spin-polarised): 43 s on 4 vCPUs (Intel Xeon)."]}}